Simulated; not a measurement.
{"formula": "LiBa2PaS5", "space_group": "Cmc2_1", "property": "orbital make-up of the electronic states", "method": {"name": "r²SCAN+rVV10, with Löwdin's projections of the states", "program": "our DFT code", "known_error": "In our tests on 61 crystals, our DFT code and VASP agreed within 0.05 eV on a centre and 1 point on a share nine times in ten, but another choice of orbitals often changes a share by 10 to 60% of itself, and typically moves a centre by 0.1 eV, or by 0.3 for an early metal's d and 0.7 for a metal's p."}, "notes": ["Our DFT code projects the states on free atoms' orbitals, made orthogonal by Löwdin's method, and our own script averages over energy, so counts and shares are approximate.", "A shell's centre is the mean energy of the middle 80% of its filled states, over all its element's atoms, and its marks are the means around their 10% and 90% points. Its count includes its share of the bonds, so a formally empty shell has one too.", "Energies are from the valence-band top, and states are counted down to −12 eV, or −17 for Ba 5p, Pa 6d and S 3p. A shell may have gaps between its marks, so its centre is a mean and needn't be a level. Weight in a distant band can pull a mark far out, and the centre too.", "In reality the 5f states of Pa are much changed by spin–orbit coupling and by correlation, which are left out, so their figures are only a rough guide.", "The shares of the highest filled and the lowest empty state are means over any states that are degenerate with them. Those within 0.3 eV can differ, since a flatter band nearby can outweigh that state.", "The rest of the states lies in shells that aren't named, such as most elements' outer s, or in no orbital, as between the atoms. Most metals' empty p shells aren't projected on, so their neighbours' counts and shares take in part of that weight.", "The empty d shell of Ba is projected on for the shares, and not for the counts.", "The d shells of Ba and Pa are wide enough to take in part of the neighbours' states, so their weight in the filled states can be too high.", "These states are calculated without spin–orbit coupling, which would split Ba 5p.", "The remaining notes are on the crystal's structure and ground state.", "Few compounds of Pa have been made, so a missing competing phase is likelier than usual.", "The gap in r²SCAN+rVV10 is typically 20 to 30% too narrow, by our tests.", "With spin–orbit coupling a gap in r²SCAN+rVV10 is usually too narrow, so it needn't be nearer the real one than the gap without."], "values": {"filled_shells": {"Ba 5p": {"electrons_per_atom": 6.0, "centre_eV": -11.71, "lower_mark_eV": -12.5, "upper_mark_eV": -10.5}, "Pa 6d": {"electrons_per_atom": 2.8, "centre_eV": null, "lower_mark_eV": null, "upper_mark_eV": -1.7}, "Pa 5f": {"electrons_per_atom": 1.7, "centre_eV": -1.33, "lower_mark_eV": -3.1, "upper_mark_eV": -0.4}, "S 3p": {"electrons_per_atom": 4.9, "centre_eV": -1.54, "lower_mark_eV": -3.0, "upper_mark_eV": -0.3}}, "shares_within_0.3_eV_of_the_valence_band_top_percent": {"S 3p": 84, "Ba 5d": 7, "Pa 5f": 4, "Pa 6d": 1, "the rest": 4}, "shares_within_0.3_eV_of_the_conduction_band_bottom_percent": {"Pa 5f": 92, "Pa 6d": 2, "S 3p": 2, "Ba 5d": 2, "the rest": 1}, "shares_of_the_highest_filled_state_percent": {"S 3p": 84, "Pa 5f": 7, "Ba 5d": 5, "Pa 6d": 1, "the rest": 2}, "shares_of_the_lowest_empty_state_percent": {"Pa 5f": 95, "Ba 5d": 2, "S 3p": 1, "the rest": 2}}, "structure": {"cell": {"a": 4.185, "b": 17.739, "c": 12.695}, "sites": [["Li", "4a", 0, 0.053, 0], ["Ba", "4a", 0, 0.3795, 0.135], ["Ba", "4a", 0, 0.3969, 0.7593], ["Pa", "4a", 0, 0.2943, 0.4321], ["S", "4a", 0, -0.0006, 0.1676], ["S", "4a", 0, 0.1489, 0.4437], ["S", "4a", 0, 0.1953, 0.0686], ["S", "4a", 0, 0.2151, 0.7954], ["S", "4a", 0, 0.4353, 0.4038]], "relaxed_in": "r²SCAN+rVV10", "starting_structure": "a calculated one from the Alexandria database"}, "ground_state": {"method": "r²SCAN+rVV10", "program": "our DFT code", "energy_above_hull_meV_per_atom": 18, "magnetic_order": "none"}, "notes_on_the_results": {"notes": ["Part of Pa 6d lies far down, among the s bands, which pull its lower mark down to −11.9 eV, and can pull its centre too, which comes out at −4.24 eV, so neither is given as a value.", "The highest energy at which Ba 5p holds most of the states is −11.34 eV, with no empty range between that and the next filled states."]}, "run_times": {"this_property": ["Our DFT code, r²SCAN+rVV10 single point with density of states, 2 runs (18 atoms, 108 k-points, 980-point k-mesh for the density of states): 1.9 to 3.3 min each on 16 vCPUs (Intel Xeon).", "Of these, the runs added for the analysis of the shells (methods run: r²SCAN+rVV10) used 52 vCPU-minutes.", "Of these, the runs added for the analysis of the band edges (methods run: r²SCAN+rVV10) used 30 vCPU-minutes.", "A calculation may also rest on runs that weren't added for it."]}}